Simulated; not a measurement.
{"step": "WCl6* + H* → WCl5* + HCl*", "face": "W(110)", "about": "Part of a network of reactions for the thermal atomic layer deposition of W on itself. The slab was cut from the crystal at rev-vdW-DF2's lattice (a = 3.172 Å), and is 6.7 Å thick, with its lowest 50% of atoms held. In rev-vdW-DF2's tests of this slab with Cl, CO and an adatom, a finer k-mesh than the energies' moved an energy of adsorption by up to 0.04 eV (2.1%), a wider cell (where the site was the same) by 0.010 eV (0.5%), and more held layers by 0.02 eV (0.8%), where the percentages are of those energies' mean size.", "method": "Plane-wave PAW DFT in our DFT code. rev-vdW-DF2 made the structures and vibrations, from starts that learned potentials proposed, and r²SCAN+rVV10, optB88-vdW and RPBE are single points on those structures. optB88-vdW is close kin to rev-vdW-DF2, so their agreement shows little, and RPBE has no dispersion, so it binds large fragments too weakly. A star marks what is adsorbed. Each fragment is alone in its cell on a clean face, where a film that grows is crowded and rough. Energies are electronic, with no zero-point energy unless they say so. The slab is W64, with its lowest 32 atoms held, in a cell of 1.14 nm² by 25 Å, with a dipole correction. Its k-mesh is 3×3 for structures and 3×3 for energies, which are extrapolated from a Gaussian smearing of 0.2 eV. Each energy had a search for lower electronic states. rev-vdW-DF2's also tested for a magnet, and the other methods have spin only where it found one. Wavenumbers are with the slab held still, so by the reduced mass the stretch of a bond to one of its atoms is too low, by up to about half where that atom is much the lighter. Reactants and products are each at their lowest found, and apart, from runs that aren't among those timed here. For a metal complex that any cycle doses, a whole silane, H2, O2, O3 and N2O, that is only among the forms in which it lands from the gas. Atoms count as bonded within 1.22 times the sum of their covalent radii plus 0.1 Å, and hollows of different stacking aren't told apart.", "search": "The learned potential PET-MAD began 36 scans and 80 guesses with the bonds half made, and refined the lowest. Another learned potential climbed from 32 copies of the lowest tops. DFT tried 1 of the lowest paths, and a lower one may exist. Moves between sites and conformers are taken to be faster than the step. One calculator jumped between all these structures, which is the likely cause of any warning on its trajectory's energy.", "known_errors": ["Against 15 barriers of small molecules on Ru, Rh, Ir and NiAl, derived from measurements (three are those of functionals that match molecular beams, one of them RPBE), the mean absolute error was 0.41 eV (46% of the mean size) in rev-vdW-DF2, 0.50 (55%) in r²SCAN+rVV10, 0.35 (39%) in optB88-vdW and 0.16 (18%) in RPBE. On average rev-vdW-DF2 put the 7 from the gas 0.56 eV (77%) too low, the 5 splittings on the surface 0.29 eV (31%) too low and the 3 recombinations 0.28 eV (22%) too high. In rev-vdW-DF2, 29 differences between them of over 0.2 eV (0.87 on average) were 58% off, and 86% had the right sign. So rev-vdW-DF2 missed our pass mark (0.2 eV and 25%, with differences under 50% off and 85% right in sign). RPBE met it. Trends between faces are barely tested. No measured case had a halogen, a precursor or a large ligand, or was on Mo or a silicide.", "In all 26 whole reactions that were checked against tabulated enthalpies (of metal halides, carbonyls and RuO₄), all four methods put the way from the gaseous precursor to the film too far uphill, by a mean 1.6 to 1.9 eV a molecule (47% to 57% of the mean size). Their spread doesn't show this error, and how it's shared among the steps is unknown.", "A random 162 steps were searched again on PET-MAD alone, about three times as hard and from another seed. In rev-vdW-DF2 its top was over 0.1 eV lower (about 14% of a typical barrier) in 24, and that much higher in 11. Only 10 of the lower ones were converged saddles that lead to the products, and those were at most 0.5 eV lower.", "As a test of the program alone, VASP made r²SCAN+rVV10 single points on the same structures for 1099 steps of smaller fragments without spin. Its barriers differed from our DFT code's by a mean 0.004 eV (0.6% of their mean size), and by at most 0.03."], "outcome": "On the lowest proposed path DFT couldn't converge this step's saddle, so the barrier is only an estimate, which may be too high or too low. The top is no stationary point: DFT relaxed it with its reacting coordinates held where PET-MAD's path was highest, and with springs on any other bond within the adsorbate that was about to part. ", "reaction_energy_eV": {"rev-vdW-DF2": -1.59, "r²SCAN+rVV10": -1.48, "optB88-vdW": -1.42, "RPBE": -1.04, "range": "0.55 eV, 40% of their mean size (0.17 eV without RPBE)", "signs": "agree"}, "in_rev-vdW-DF2": {"apart": {"WCl6*": "Cl to 2 W (×2); Cl to 1 W", "H*": "H to 3 W", "WCl5*": "W to 4 W; Cl to 1 W (×2); Cl to 2 W (×2)", "HCl*": "Cl to 1 W"}, "at_the_top": {"bonds_to_the_slab_Å": {"Cl2–W(s)": [2.57, 2.6], "Cl3–W(s)": [2.6], "Cl7–W(s)": [2.47, 2.54, 2.69], "H8–W(s)": [1.85, 2.09]}, "own_bonds_Å": {"W1–Cl2": 2.54, "W1–Cl3": 2.35, "W1–Cl4": 2.24, "W1–Cl5": 2.27, "W1–Cl6": 2.28}, "bader_charge_e": -1.69, "bader_charges_e": {"W1": 1.83, "Cl2": -0.61, "Cl3": -0.55, "Cl4": -0.43, "Cl5": -0.46, "Cl6": -0.47, "Cl7": -0.57, "H8": -0.41}, "work_function_eV": {"clean": 5.02, "with_it": 5.21}, "d_band_centre_of_the_bonded_atoms_when_clean_eV": 0.0, "moment_of_the_cell_μB": 1.76, "largest_move_of_a_slab_atom_Å": 0.1, "wavenumbers_cm-1": "80i 3 23 40 52 59 79 91 98 107 130 157 160 173 187 242 246 295 332 362 372 396 995 1389"}}, "notes": ["WCl6* is taken as it lands from the gas, with no full bond from its W to the slab. A form with one may be much lower, and may be the one in which it lands on another face.", "Past the top further bonds part, to give WCl4* + HCl* + Cl*, so the path doesn't end at the equation's products, and any backward rate follows only from detailed balance."], "run_times": ["a search for a fragment's poses with the learned potential PET-MAD (71 atoms): 601 s on 16 vCPUs (AMD EPYC).", "a search for a step's saddles with the learned potential PET-MAD (72 atoms): 2,462 s on 16 vCPUs (AMD EPYC).", "a run of our DFT code that needed more memory (72 atoms): 9,568 s on 16 vCPUs (Intel Xeon).", "rev-vdW-DF2 search for a saddle and its ends in our DFT code, with the learned potential PET-MAD choosing the steps (72 atoms): 23,015 s on 32 vCPUs (Intel Xeon).", "rev-vdW-DF2 relaxation of a slab in our DFT code (64 atoms): 78 s on 16 vCPUs (Intel Xeon).", "rev-vdW-DF2 single point on a slab in our DFT code, with a search for lower electronic states, 3 runs (64 to 72 atoms): 122 to 370 s each on 16 vCPUs (AMD EPYC, Intel Xeon).", "r²SCAN+rVV10 single point on a slab in our DFT code, with a search for lower electronic states, 2 runs (64 to 72 atoms): 151 to 614 s each on 16 vCPUs (AMD EPYC, Intel Xeon).", "optB88-vdW single point on a slab in our DFT code, with a search for lower electronic states, 2 runs (64 to 72 atoms): 45 to 1,037 s each on 16 vCPUs (AMD EPYC, Intel Xeon).", "RPBE single point on a slab in our DFT code, with a search for lower electronic states, 2 runs (64 to 72 atoms): 29 to 492 s each on 16 vCPUs (AMD EPYC, Intel Xeon).", "searches for saddles and their ends with a learned potential, and not DFT (72 atoms): 24 s on one shared H100.", "rev-vdW-DF2 force constants of an adsorbate by finite differences in our DFT code, 2 runs (72 atoms): 1,122 to 1,236 s each on 16 vCPUs (AMD EPYC)."]}